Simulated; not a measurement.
{"formula": "Mn3Co4Si", "space_group": "I4/mmm", "property": "surface energy and work function", "of": {"face": "(0 0 1)", "terminations": ["MnSi, with 2 Co at 1.38 Å beneath it as cut", "2 Co, with 2 Mn at 1.44 Å beneath it as cut"]}, "method": {"name": "r²SCAN on a slab", "program": "dft", "known_error": "In our r²SCAN tests on four faces of Fe and Ni, work functions were 0.25 to 1.0 eV too low, and Fe's mean surface energy matched measurement; other magnets' are untested."}, "notes": ["The slab was started in the crystal's magnetic order, and no other was tried at the face.", "The surface stress is rough: in our test on one face of a metal, it went from 0.8 to 1.9 N/m with the mesh and the thickness.", "The moments are sizes, for each element's outermost atoms, however deep those lie. Each is within a sphere whose radius is about 0.4 of its atom's shortest bond, so a change in that bond at the face changes the value by that alone.", "The slab's two sides differ, so its energy and stress are their means, and any pair of numbers is in the order of the terminations.", "The slab is bare and stoichiometric. A learned potential (PET-OMat) chose its cut and starting positions, from which r²SCAN relaxed it, with its middle held. A reconstruction may have been missed, and no other thickness was tried.", "The remaining notes are on the crystal's structure and ground state.", "r²SCAN puts the magnetic metals Cr, Fe and Co too low in energy beside many of their compounds, so one that has been made can seem unstable, most of all where that element is among its competing phases.", "r²SCAN can give a metal moments that are too large, or that the real one lacks, and can choose the wrong order.", "r²SCAN's large moments on Mn made several metals' volumes over 5% too large in our tests."], "structure": {"cell": {"a": 3.98, "c": 11.289}, "sites": [["Mn", "2a", 0, 0, 0], ["Mn", "4e", 0, 0, 0.2517], ["Co", "8g", 0, 0.5, 0.1223], ["Si", "2b", 0, 0, 0.5]], "relaxed_in": "r²SCAN", "starting_structure": "a calculated one from the Alexandria database", "slab": {"atoms": 16, "thickness_A": 11.3, "surface_cell": {"a": 3.98, "b": 3.98, "gamma": 90.0}}}, "values": {"mean_surface_energy_J_per_m2": 2.29, "work_function_eV": [3.55, 4.17], "mean_tensile_surface_stress_averaged_over_directions_N_per_m": 2.1, "outer_atoms_move_out_from_slab_middle_A": [{"Mn": 0.13, "Si": -0.19}, {"Co": 0.16}], "moment_within_spheres_of_topmost_atoms_μB": [{"Mn": 3.78, "Co": 1.29}, {"Mn": 3.33, "Co": 2.05}], "their_moment_within_spheres_in_the_crystal_μB": [{"Mn": 2.9, "Co": 1.11}, {"Mn": 3.12, "Co": 1.11}]}, "ground_state": {"method": "r²SCAN", "program": "dft", "energy_above_hull_meV_per_atom": 40, "magnetic_order": "ferromagnetic"}, "notes_on_the_results": {"notes": ["The cut breaks 25.3 Co–Si (2.42 Å), 25.3 Mn–Co (2.42 Å), 12.6 Co–Co (2.76 Å), 6.3 Mn–Mn (2.84 Å) and 6.3 Mn–Si (2.80 Å) bonds per nm², for the two new faces together.", "Another cut of this face gives 2.4 J/m², as the mean of its two sides."]}, "run_times": {"this_property": ["The learned potential PET-OMat, first guess at the structure, which DFT may not use (8 atoms): 9 s on 4 vCPUs (Intel Xeon).", "The learned potential PET-OMat, screening and relaxations of candidate slabs, 4 runs (at most 96 atoms): from 34 s (1 face) to 2.1 min (14 faces) on 16 vCPUs (AMD EPYC), summing to 4.1 min.", "r²SCAN relaxation in a fixed cell (48 atoms, 49 k-points, spin-polarised, cell with vacuum, 8 steps): 4.2 min on 16 vCPUs (Intel Xeon).", "r²SCAN relaxation in a fixed cell, 2 runs (spin-polarised, cell with vacuum): 5 s (16 atoms, 100 k-points, 7 steps) and 11 s (24 atoms, 60 k-points, 6 steps) on one H100 GPU.", "r²SCAN single point, 2 runs (spin-polarised): 1.7 min (8 atoms, 3,300 k-points) and 3.4 min (48 atoms, 100 k-points, cell with vacuum) on 16 vCPUs.", "r²SCAN single point, 3 runs (spin-polarised): from 81 s (8 atoms, 2,352 k-points) to 3.0 min (8 atoms, 3,528 k-points) on 4 vCPUs (Intel Xeon 6975P-C), summing to 6.0 min.", "r²SCAN single point (24 atoms, 196 k-points, spin-polarised, cell with vacuum): 9 s on one H100 GPU.", "r²SCAN relaxation in a fixed cell, 3 runs (spin-polarised, cell with vacuum): from 41 s (16 atoms, 100 k-points, 7 steps) to 9.3 min (48 atoms, 30 k-points, 10 steps) on 16 vCPUs (AMD EPYC), summing to 14 min.", "r²SCAN single point, 5 runs (spin-polarised): from 34 s (16 atoms, 196 k-points, cell with vacuum) to 4.6 min (48 atoms, 63 k-points, cell with vacuum) on 16 vCPUs (AMD EPYC), summing to 11 min.", "Together these used 11 vCPU-hours and 26 s of an H100.", "These runs were for 6 cuts of its faces together."]}}